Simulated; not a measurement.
{"formula": "LaAgTeS", "space_group": "R-3m", "property": "relaxed structure and formation energy", "method": {"name": "r²SCAN+rVV10", "program": "dft", "known_error": "On compounds with a large volume per atom in our tests, it missed measured formation enthalpies by 0.06 eV per atom and volumes by 1.7% on average. Its competing phases and elements may have used any of our builds. Put on one zero, their energies agreed within 0.13 meV per atom in nine of ten, but about one magnetic run in fifty ended in another state."}, "notes": ["The values with spin–orbit coupling rest on a further run, with no atom moved. All the others leave it out.", "The hull is built from a list of measured and predicted phases of these elements, in the same method. Most of those were relaxed by a learned potential and then loosely by DFT, which in a few left the potential's cell as it was.", "In our tests the cohesive energies of 22 transition metals missed by 0.4 eV per atom on average, and a compound carries its elements' errors in proportion.", "Our list of phases has no other structure of this formula, so none was compared.", "r²SCAN+rVV10 puts Cu's and Ag's filled d levels too high, so such a compound's gap is typically 0.6 to 1.1 eV too narrow, and can close.", "With spin–orbit coupling a gap in r²SCAN+rVV10 is usually too narrow, so it needn't be nearer the real one than the gap without."], "caution": "Some of these results are doubtful; see the notes after them.", "structure": {"cell": {"a": 4.676, "c": 35.118}, "sites": [["Ag", "6c", 0, 0, 0.1928], ["La", "6c", 0, 0, 0.3861], ["Te", "6c", 0, 0, 0.1115], ["S", "6c", 0, 0, 0.3034]], "relaxed_in": "r²SCAN+rVV10", "before_relaxation": {"source": "a calculated one from the Alexandria database", "space_group": "R-3m", "cell": {"a": 4.713, "c": 35.263}, "sites": [["Ag", "6c", 0, 0, 0.1936], ["La", "6c", 0, 0, 0.3855], ["Te", "6c", 0, 0, 0.1112], ["S", "6c", 0, 0, 0.3033]]}}, "values": {"formation_energy_eV_per_atom": -1.482, "energy_above_hull_meV_per_atom": 14, "cohesive_energy_eV_per_atom": 4.73, "band_gap_eV": 1.91, "gap_is_direct": false, "least_direct_gap_eV": 2.12, "density_g_per_cm3": 6.09, "volume_Å3_per_atom": 27.71, "magnetic_order": "none", "formation_energy_with_spin_orbit_eV_per_atom": -1.477, "band_gap_with_spin_orbit_eV": 1.71, "least_direct_gap_with_spin_orbit_eV": 1.93, "dimensions_of_bonding": 3, "is_polar": false, "nearest_neighbours_Å": {"La–S": 2.82, "Ag–Te": 2.85}, "neighbours": {"Ag": "4 Te (1 at 2.85 and 3 at 2.89 Å) and 3 Ag at 3.27 Å [AgTe₄ tetrahedron]", "La": "4 S (3 at 2.82 and 1 at 2.91 Å) and 3 Te at 3.40 Å", "Te": "4 Ag (1 at 2.85 and 3 at 2.89 Å) and 3 La at 3.40 Å", "S": "4 La (3 at 2.82 and 1 at 2.91 Å)"}, "lowest_mixture_of_other_formulas": [{"formula": "La2TeS2", "space_group": "P-3m1", "share_of_atoms": 0.625, "formation_energy_eV_per_atom": -2.344, "structure_is_by_analogy": true}, {"formula": "Ag2Te", "space_group": "P2_1/c", "share_of_atoms": 0.375, "formation_energy_eV_per_atom": -0.081, "structure_is_from": "the Materials Project"}], "energy_above_that_mixture_meV_per_atom": 14}, "notes_on_the_results": {"notes": ["A learned potential took the relaxation's first steps, and DFT finished it. Its relaxation looked for no distortion of lower symmetry, except any that an order of spins or orbitals brings. A separate calculation of its harmonic phonons, in the same method, gave an imaginary mode. That may mean that the crystal would distort at 0 K. These values are for the structure as given.", "Through its 4 Te, Ag shares edges with 3 Ag and 3 La, and corners with 6 Ag (Ag–Te–Ag 108°) and 6 La. Through its 3 Te and 4 S, La shares edges with 3 Ag and 9 La, and corners with 6 Ag.", "The formation energy is relative to fcc Ag, double hcp La, trigonal Te and orthorhombic S₈.", "The relaxed crystal is itself among the listed phases, one from Alexandria.", "No moments survive from a start with parallel spins.", "The band gap is indirect, from the zone-boundary point k = (0, 0, 1.5) to a point near k = (0.31, 0.31, 0). The least direct gap lies at the zone-boundary point k = (0, 0, 1.5). Here k is in the reciprocal axes of the conventional cell."]}, "run_times": {"relaxation_and_ground_state": ["The learned potential PET-MAD, first guess at the structure, which DFT may not use (8 atoms): 8 s on 4 vCPUs (Intel Xeon).", "r²SCAN+rVV10 single point, 3 runs (8 atoms): from 5 s (49 k-points) to 15 s (242 k-points) on 4 vCPUs, summing to 30 s.", "r²SCAN+rVV10 relaxation (8 atoms, 49 k-points, 6 steps): 14 s on 4 vCPUs (Intel Xeon Platinum 8488C).", "r²SCAN+rVV10 single point with band energies, 6 runs (8 atoms, 49 k-points): from 5 s (bands at 6 k-points) to 14 s (bands at 57 k-points) on 4 vCPUs (AMD EPYC), summing to 49 s.", "r²SCAN+rVV10+SOC single point with band energies, 2 runs (8 atoms, 49 k-points): 10 s (bands at 11 k-points) and 13 s (with a search for the band edges over many further k-points) on 16 vCPUs (AMD EPYC).", "Together these used 13 vCPU-minutes."]}}